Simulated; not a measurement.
{"formula": "CaZrAs2", "space_group": "R-3m", "property": "relaxed structure and formation energy", "method": {"name": "r²SCAN", "program": "dft", "known_error": "On compounds other than oxides and halides in our tests, it missed measured formation enthalpies by 0.06 eV per atom and volumes by 1.6% on average. Its competing phases and elements may have used one too. Put on one zero, their energies agreed within 0.13 meV per atom in nine of ten, but about one magnetic run in fifty ended in another state."}, "notes": ["A learned potential took the relaxation's first steps, and DFT finished it. No distortion of lower symmetry was looked for, except any that an order of spins or orbitals brings, so the crystal may be unstable against one.", "The hull is built from a list of measured and predicted phases of these elements, in the same method. Most of those were relaxed by a learned potential and then loosely by DFT, which in a few left the potential's cell as it was.", "In our tests the cohesive energies of 22 transition metals missed by 0.4 eV per atom on average, and a compound carries its elements' errors in proportion.", "The states at the Fermi level are averaged over about 0.1 eV.", "Our list of phases has no other structure of this formula, so none was compared."], "structure": {"cell": {"a": 3.964, "c": 20.361}, "sites": [["Ca", "3a", 0, 0, 0], ["Zr", "3b", 0, 0, 0.5], ["As", "6c", 0, 0, 0.2421]], "relaxed_in": "r²SCAN", "before_relaxation": {"source": "a calculated one from the Alexandria database", "space_group": "R-3m", "cell": {"a": 3.97, "c": 20.467}, "sites": [["Ca", "3a", 0, 0, 0], ["Zr", "3b", 0, 0, 0.5], ["As", "6c", 0, 0, 0.2424]]}}, "values": {"formation_energy_eV_per_atom": -1.407, "energy_above_hull_meV_per_atom": 0, "cohesive_energy_eV_per_atom": 4.79, "band_gap_eV": 0.0, "states_at_fermi_level_per_eV_per_atom": 0.12, "unenhanced_sommerfeld_coefficient_mJ_per_K2_per_mol_of_atoms": 0.28, "density_g_per_cm3": 5.05, "volume_Å3_per_atom": 23.09, "magnetic_order": "none", "dimensions_of_bonding": 3, "is_polar": false, "nearest_neighbours_Å": {"Zr–As": 2.76, "Ca–As": 2.95}, "neighbours": {"Ca": "6 As at 2.95 Å [CaAs₆ octahedron, angles 85 to 95°]", "Zr": "6 As at 2.76 Å [ZrAs₆ octahedron]", "As": "3 Zr at 2.76 Å and 3 Ca at 2.95 Å"}, "shortest_distances_of_other_pairs_Å": {"Ca–Ca": 3.96, "Zr–Zr": 3.96}, "lowest_mixture_of_other_formulas": [{"formula": "CaAs", "space_group": "P-62m", "share_of_atoms": 0.5, "formation_energy_eV_per_atom": -1.288, "structure_is_from": "the Materials Project"}, {"formula": "ZrAs", "space_group": "P6_3/mmc", "share_of_atoms": 0.5, "formation_energy_eV_per_atom": -1.332, "structure_is_from": "the Materials Project"}], "energy_above_that_mixture_meV_per_atom": -97}, "notes_on_the_results": {"notes": ["Through its 6 As, Ca shares edges with 6 Ca and 6 Zr, and corners with 6 Zr. Through its 6 As, Zr shares edges with 6 Ca and 6 Zr, and corners with 6 Ca.", "The formation energy is relative to fcc Ca, ω-Zr (lower in r²SCAN than its usual form) and black As (not its usual form).", "The relaxed crystal is itself among the listed phases, one from Alexandria.", "No moments survive from a start with parallel spins.", "Its electrons could fill whole bands, but these overlap the next by at least 0.86 eV."]}, "run_times": {"relaxation_and_ground_state": ["The learned potential PET-MAD, first guess at the structure, which DFT may not use (4 atoms): 11 s on 4 vCPUs (AMD EPYC).", "r²SCAN single point, 3 runs (4 atoms): from 6 s (392 k-points, light settings) to 7 s (392 k-points, spin-polarised, light settings) on 4 vCPUs (AMD EPYC), summing to 20 s.", "r²SCAN relaxation (4 atoms, 500 k-points, 5 steps): 11 s on 4 vCPUs (AMD EPYC).", "r²SCAN relaxation (4 atoms, 2,704 k-points, 4 steps): 12 s on 16 vCPUs (AMD EPYC).", "r²SCAN single point with band energies (4 atoms, 500 k-points, bands at 266 k-points): 11 s on 4 vCPUs (AMD EPYC).", "Together these used 6.7 vCPU-minutes."]}}